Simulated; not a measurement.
{"formula": "Ni2RhCu3", "space_group": "P2_1/m", "property": "orbital make-up of the electronic states", "method": {"name": "r²SCAN, with Löwdin's projections of the states", "program": "our DFT code", "known_error": "In our tests on 61 crystals, our DFT code and VASP agreed within 0.05 eV on a centre and 1 point on a share nine times in ten, but another choice of orbitals often changes a share by 10 to 60% of itself, and typically moves a centre by 0.1 eV, or by 0.3 for an early metal's d and 0.7 for a metal's p."}, "notes": ["Our DFT code projects the states on free atoms' orbitals, made orthogonal by Löwdin's method, and our own script averages over energy, so counts and shares are approximate.", "A shell's centre is the mean energy of the middle 80% of its filled states, over all its element's atoms, and its marks are the means around their 10% and 90% points. Its count includes its share of the bonds, so a formally empty shell has one too.", "Energies are from the Fermi level, and states are counted down to −12 eV. A shell may have gaps between its marks, so its centre is a mean and needn't be a level. Weight in a distant band can pull a mark far out, and the centre too.", "Densities of states are of both spins, and are converged to about 5%, except beside narrow peaks and in dips. Those at the Fermi level are averaged over about 0.1 eV, so beside a steep edge they take in its tail.", "The rest of the states lies in shells that aren't named, such as most elements' outer s, or in no orbital, as between the atoms. Most metals' empty p shells aren't projected on, so their neighbours' counts and shares take in part of that weight.", "The remaining notes are on the crystal's structure and ground state.", "r²SCAN can give a metal moments that are too large, or that the real one lacks, and can choose the wrong order."], "caution": "The crystal's structure or ground state is in some doubt; see the notes after the results.", "values": {"filled_shells": {"Ni 3d": {"electrons_per_atom": 8.9, "centre_eV": -1.86, "lower_mark_eV": -4.0, "upper_mark_eV": -0.5}, "Rh 4d": {"electrons_per_atom": 8.4, "centre_eV": -2.83, "lower_mark_eV": -5.2, "upper_mark_eV": -0.5}, "Cu 3d": {"electrons_per_atom": 9.8, "centre_eV": -2.9, "lower_mark_eV": -4.4, "upper_mark_eV": -1.4}}, "states_at_the_fermi_level_per_eV_per_atom": 0.81, "mean_states_per_eV_per_atom_in_ranges_from_the_fermi_level": {"−1.5 to 0 eV": 1.6, "−0.3 to 0 eV": 1.01, "0 to 0.3 eV": 0.77, "0 to 1.5 eV": 0.48}, "shares_at_the_fermi_level_percent": {"Ni 3d": 53, "Rh 4d": 23, "Cu 3d": 12, "the rest": 13}, "states_at_the_fermi_level_per_eV_per_atom_of_its_element": {"Ni 3d": 1.29, "Rh 4d": 1.1, "Cu 3d": 0.19}}, "structure": {"cell": {"a": 6.032, "b": 2.537, "c": 9.349, "beta": 100.8}, "sites": [["Ni", "2e", 0.033, 0.25, 0.1183], ["Ni", "2e", 0.6408, 0.25, 0.4423], ["Rh", "2e", 0.2729, 0.25, 0.7812], ["Cu", "2e", 0.0446, 0.25, 0.3943], ["Cu", "2e", 0.6584, 0.25, 0.9665], ["Cu", "2e", 0.6682, 0.25, 0.7097]], "relaxed_in": "r²SCAN", "starting_structure": "a calculated one from the Alexandria database"}, "ground_state": {"method": "r²SCAN", "program": "our DFT code", "energy_above_hull_meV_per_atom": 94, "magnetic_order": "ferromagnetic"}, "notes_on_the_results": {"notes": ["Within 1.5 eV of the Fermi level the density of states, per eV and atom and averaged over about 0.1 eV, is highest (2.11) at −1.35 eV. Within 1.5 eV of the Fermi level it is lowest (0.29) at the upper end of that range.", "The remaining notes are on the crystal's structure and ground state.", "The ground state leaves out spin–orbit coupling, which is strong on Rh, and can change or remove the moments, and with them the order and any gap."]}, "run_times": {"this_property": ["Our DFT code, r²SCAN single point with density of states (12 atoms, 336 k-points, 2,002-point k-mesh for the density of states, spin-polarised): 2.3 min on 16 vCPUs (AMD EPYC)."]}}